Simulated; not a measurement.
{"formula": "NaBrO3", "space_group": "P2_13", "property": "the elastic constants, and the bulk, shear and Young's moduli", "method": {"name": "small strains, starting from the crystal as relaxed in BEEF-vdW", "program": "VASP 6.6.1", "run_in": "BEEF-vdW", "as_run": ["VASP strained the relaxed crystal, in BEEF-vdW."], "in_general": "The cell is strained slightly along each independent direction, its atoms are relaxed, and the elastic constants are read from the stresses, in the ground state's own method and magnetic order. The moduli are Hill's means for a dense polycrystal at 0 K. They say how a perfect crystal gives at first, and nothing of when it yields or breaks. Our DFT code, VASP or ABINIT gives the forces and stresses, and our own scripts fit the constants to them. Outside our DFT code they also relax the atoms, and they correct VASP's stress for its cutoff."}, "notes": ["VASP strained the relaxed crystal, in BEEF-vdW."], "values": {"bulk_modulus_in_GPa": 24, "shear_modulus_in_GPa": 15, "Young's_modulus_in_GPa": 37}, "structure": {"cell": {"a": 6.862}, "sites": [["Na", "4a", 0.0755, 0.0755, 0.0755], ["Br", "4a", 0.4081, 0.4081, 0.4081], ["O", "12b", 0.0036, 0.2108, 0.3987]], "relaxed_in": "BEEF-vdW", "starting_structure": "a measured one from the Crystallography Open Database"}, "notes_on_the_results": {"notes": ["Elastic constants in GPa (atoms relaxed under strains of about 1%): C₁₁ = 44.9, C₁₂ = 13.7, C₄₄ = 14.6.", "A polycrystal, by Hill's mean: bulk modulus 24.1 GPa, shear modulus 15.0 GPa, Young's modulus 37.2 GPa, Poisson's ratio 0.24."]}, "run_times": {"this_calculation": ["The learned potential PET-OMat, finite-difference Hessian to precondition DFT's relaxation, 3 runs (20 atoms): 11 to 14 s each on 4 vCPUs (AMD EPYC), summing to 39 s.", "VASP, BEEF-vdW relaxation in a fixed cell for the elastic constants, 3 runs (20 atoms, 54 k-points): from 2.2 min (3 steps) to 6.6 min (5 steps) on 32 vCPUs (AMD EPYC), summing to 15 min.", "Together these used 8.0 vCPU-hours."]}}